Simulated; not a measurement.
{"formula": "Zn2SiO4", "space_group": "Imma", "property": "effective masses", "method": {"name": "r²SCAN without spin–orbit coupling or phonons, as the bare bands' conductivity masses, averaged over each edge's carriers at 300 K", "program": "The DFT code and BoltzTraP2 26.3.1", "known_error": "In our tests against HSE06 with spin–orbit coupling, r²SCAN's mean masses were 8% off for the electrons of 12 semiconductors and 13% off for the holes of nine, which were mostly too light."}, "notes": ["A carrier's mass is the harmonic mean over directions.", "The distance to the next band is the least at one k-point, among the states within 0.1 eV of the edge.", "Coordinates of k are in the reciprocal axes of the conventional cell.", "The remaining notes are on the crystal's structure and ground state.", "A real form can lie above another if it is made at high pressure or temperature. DFT can also misrank two forms, as r²SCAN puts rutile above anatase, and hcp Co above bcc.", "The gap in r²SCAN is typically 20 to 30% too narrow, by our tests."], "caution": "The crystal's structure or ground state is in some doubt; see the notes after the results.", "structure": {"cell": {"a": 5.736, "b": 11.498, "c": 8.389}, "sites": [["Zn", "4a", 0, 0, 0], ["Zn", "4e", 0, 0.25, 0.0303], ["Zn", "8g", 0.25, 0.6258, 0.25], ["Si", "8h", 0, 0.1208, 0.3828], ["O", "4e", 0, 0.25, 0.285], ["O", "4e", 0, 0.25, 0.7852], ["O", "8h", 0, 0.012, 0.2571], ["O", "16j", 0.2367, 0.123, 0.4916]], "relaxed_in": "r²SCAN", "starting_structure": "a measured one from the Crystallography Open Database"}, "values": {"electron_mass_mₑ": 0.33, "electron_masses_by_direction_mₑ": {"along b": 0.33, "along a": 0.33, "along c": 0.35}, "electron_density_of_states_mass_mₑ": 0.33, "effective_density_of_conduction_states_at_300_K_per_cm3": 4.8e+18, "conduction_bottom_at": "Γ", "distance_to_the_next_conduction_band_eV": 2.48, "hole_mass_mₑ": 1.6, "hole_masses_by_direction_mₑ": {"along a": 0.6, "along b": 7.7, "along c": 15}, "hole_density_of_states_mass_mₑ": 3.1, "effective_density_of_valence_states_at_300_K_per_cm3": 1.4e+20, "valence_top_at": "zone-boundary point k = (0, 1, 0)", "distance_to_the_next_valence_band_eV": 0.43}, "ground_state": {"method": "r²SCAN", "program": "dft", "energy_above_hull_meV_per_atom": 83, "magnetic_order": "none"}, "notes_on_the_results": {"notes": ["The remaining notes are on the crystal's structure and ground state.", "The crystal lies 83 meV per atom above another structure of this formula, a measured one (COD 9007627) in space group R-3."]}, "run_times": {"this_property": ["r²SCAN single point with band energies, 6 runs (28 atoms, 32 k-points): from 9 s (bands at 38 k-points) to 22 s (bands at 320 k-points) on 16 vCPUs (AMD EPYC), summing to 92 s.", "BoltzTraP2, band interpolation and Boltzmann transport (28 atoms, 3 bands, 458 irreducible k-points): 18 s on 4 vCPUs (AMD EPYC).", "Together these used 26 vCPU-minutes."]}}